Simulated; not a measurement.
{"formula": "Th2PuP3", "space_group": "Immm", "property": "plasma frequency and Fermi velocity", "method": {"name": "r²SCAN", "program": "The DFT code and BoltzTraP2 26.3.1", "known_error": "In our tests on 28 metals, its plasma frequencies missed the measured ones by 13% in the median and were mostly too high, most of all in the magnets Fe and FeSn, at 1.7 and 2.6 times the measured."}, "notes": ["BoltzTraP2 interpolated the bands from 850 irreducible k-points. The sums over the Fermi surface are at 300 K, without spin–orbit coupling. The plasma frequency is Drude's, unscreened. All electrons are taken to have one mean free path λ, which isn't calculated. Correlations that make electrons heavier are left out.", "In reality an actinide's 5f bands are much changed by spin–orbit coupling and by correlation, which are left out, so these figures are only a rough guide wherever those bands reach the Fermi level.", "These are the figures of the magnetic order that is given, and can change much with that order.", "The remaining notes are on the crystal's structure and ground state.", "A partly filled 5f shell has several states in r²SCAN, and a calculation can end in one that is up to 0.1 eV per atom above the lowest, with another gap and another ranking of the magnetic orders. In our tests, r²SCAN's volumes for metals with moments on plutonium ran from 6% too small to 10% too large.", "The ground state's moments on plutonium are the spins alone, without the orbital moments that spin–orbit coupling brings. The real moments on plutonium, and their order, may be quite different, and in many such metals they vanish.", "DFT can miss strong correlation in the 5f bands of plutonium, so the real states at the Fermi level may be quite different.", "r²SCAN can give a metal moments that are too large, or that the real one lacks, and can choose the wrong order."], "structure": {"cell": {"a": 4.133, "b": 5.842, "c": 12.351}, "sites": [["Th", "4i", 0, 0, 0.3336], ["Pu", "2a", 0, 0, 0], ["P", "2d", 0.5, 0, 0.5], ["P", "4j", 0.5, 0, 0.1645]], "relaxed_in": "r²SCAN", "starting_structure": "a calculated one from the Alexandria database"}, "values": {"plasma_frequency_eV": 2.18, "rms_fermi_velocity_1e5_m_per_s": 3.3, "resistivity_times_mean_free_path_1e-16_ohm_m2": 36.7, "lowest_plasma_frequency_eV": 2.03, "highest_plasma_frequency_eV": 2.44, "resistivity_times_mean_free_path_along_best_axis_1e-16_ohm_m2": 30.5, "resistivity_times_mean_free_path_along_worst_axis_1e-16_ohm_m2": 42.4}, "ground_state": {"method": "r²SCAN", "program": "dft", "energy_above_hull_meV_per_atom": 8, "magnetic_order": "antiferromagnetic"}, "notes_on_the_results": {"notes": ["The plasma frequency is 2.44 eV along b, 2.06 along a and 2.03 along c, with a root mean square of 2.18. On their own k-mesh, these sums have 0.42 states per eV and atom at the Fermi level.", "The resistivity times λ is 30.5 × 10⁻¹⁶ Ω m² along b, 39.3 along a and 42.4 along c, with a harmonic mean of 36.7."]}, "run_times": {"this_property": ["r²SCAN single point with band energies, 8 runs (12 atoms, 288 k-points, spin-polarised): from 80 s (bands at 56 k-points) to 3.3 min (bands at 333 k-points) on 16 vCPUs (Intel Xeon), summing to 18 min.", "BoltzTraP2, band interpolation and Boltzmann transport, 4 runs (12 atoms, 16 bands): from 5 s (56 irreducible k-points) to 7 s (850 irreducible k-points) on 4 vCPUs (AMD EPYC), summing to 25 s.", "Together these used 4.8 vCPU-hours."]}}